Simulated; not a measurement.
{"formula": "MnSnBr4", "space_group": "C2/m", "property": "magnetic ground state among collinear orders", "method": {"name": "r²SCAN+U+rVV10 (U = 1.7 eV on Mn)", "program": "dft", "known_error": "On oxides and halides with a U in our tests, it told rightly whether a magnet has a net moment or is an antiferromagnet in 158 of 184, missed measured ordered moments by 0.3 μB on average, and gave an order to 10 of 11 that really have none. Its competing phases and elements may have used any of our builds. Put on one zero, their energies agreed within 0.13 meV per atom in nine of ten, but about one magnetic run in fifty ended in another state."}, "notes": ["The moments are spins alone, and a site's is that within a sphere whose radius is about 0.4 of its atom's shortest bond.", "A label such as Br2 counts that element's sites, in the structure's order.", "The values with spin–orbit coupling rest on a further run, with no atom moved and the spins started along c. All the others leave it out.", "In our tests on five chlorides and bromides, the gap in r²SCAN with a U was up to 1.5 eV too narrow."], "caution": "Some of these results are doubtful; see the notes after them.", "structure": {"cell": {"a": 14.281, "b": 4.029, "c": 7.253, "beta": 118.82}, "sites": [["Mn", "2a", 0, 0, 0], ["Sn", "2d", 0, 0.5, 0.5], ["Br", "4i", 0.1278, 0, 0.8237], ["Br", "4i", 0.3777, 0, 0.7368]], "relaxed_in": "r²SCAN+U+rVV10 (U = 1.7 eV on Mn)", "starting_structure": "a calculated one from the Alexandria database"}, "values": {"magnetic_order": "antiferromagnetic", "kind_of_order_is_decided_in_this_method": true, "net_moment_μB_per_formula_unit": 0.0, "site_moments_μB": {"Mn": [4.57, -4.57], "Br2": [0.04, -0.04]}, "with_spin_orbit": {"sizes_of_spin_moments_μB": {"Mn": 4.56}}, "without_it_on_the_same_k_points": {"sizes_of_spin_moments_μB": {"Mn": 4.57}}, "list_of_orders": [{"order": "the ground state's order (spins opposed in none of the Mn–Mn pairs at 4.03 Å, all at 7.25 Å and all at 7.42 Å)", "energy_meV_per_magnetic_atom": -0.8}, {"order": "spins opposed in none of the Mn–Mn pairs at 4.03 Å, all at 7.25 Å and none at 7.42 Å", "energy_meV_per_magnetic_atom": -0.7}, {"order": "spins opposed in none of the Mn–Mn pairs at 4.03 Å, none at 7.25 Å and all at 7.42 Å", "energy_meV_per_magnetic_atom": -0.6}, {"order": "parallel spins", "energy_meV_per_magnetic_atom": 0}, {"order": "spins opposed in all of the Mn–Mn pairs at 4.03 Å, none at 7.25 Å and half at 7.42 Å", "energy_meV_per_magnetic_atom": 0.3}]}, "ground_state": {"method": "r²SCAN+U+rVV10", "program": "dft", "energy_above_hull_meV_per_atom": 43}, "notes_on_the_results": {"notes": ["By their coarse meshes of k-points, the list's energies can be several meV off.", "Spins are parallel out to 4.03 Å, and opposed in all of the Mn–Mn pairs at 7.25 Å and in all at 7.42 Å.", "This is the lowest state found from ten collinear starts. The list's distances and energies, per Mn, are from rougher runs with fewer k-points, on the structure relaxed from parallel spins. With the full k-points, and relaxed only where that promised a gain, this state lies 0.8 meV per Mn below parallel spins. Relaxing this order promised next to no gain, so its structure is the one to which the parallel start relaxed. The list leaves out further states, from +0.4 up."]}}